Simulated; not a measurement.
{"material": "amorphous Sn₅₄Ga₃₇Si₉ oxide", "family": "amorphous oxide semiconductors", "design": {"base": "Sn", "second": "Si", "second_percent": 9, "third": "Ga", "third_percent": 37, "fourth": null, "fourth_percent": 0}, "nominal_atomic_percent": {"Ga": 13.14, "O": 64.48, "Si": 3.2, "Sn": 19.18}, "method": "The learned potential PET-MAD-S 1.6 cooled 6 melts of about 101 atoms (starting temperature 3300 to 3900 K) at 72 to 86 K/ps, with its pressure corrected to DFT's, to 45% of their starting temperature, and then to 300 K in a few ps. r²SCAN+rVV10 then relaxed each glass's atoms and volume at 0 K. Springs kept the hot anions from pairing. So fast a quench leaves more disorder than a real glass has, and the composition may really crystallise or unmix. VASP then calculated the cells in r²SCAN+rVV10 at one k-point, without spin. A cell counts as relaxed if no force is over 0.15 eV/Å. A learned potential proposes how the ions follow a strain or a field, and directions in which it slides are pinned. That can leave one cell's modulus a fifth too high. The moduli are Voigt's averages, an upper bound. Neighbours are counted within 1.32 times the cation's usual distance to its three nearest anions, and their means are over the cations. The mean bond length averages each kind of bond's median. The formation energy is from the elements' crystals and molecules, whose runs had their own cutoff and k-meshes, with no correction. The electrons' responses are plain r²SCAN's. ε∞ is from our DFT code, by perturbation theory on a 3×3×3 mesh, with the cells as VASP had relaxed them. The ions' part of κ is VASP's, with Born charges from a finite field at one k-point. The spectrum is VASP's, of independent electrons on a 3×3×3 mesh, with the empty bands raised by HSE06's shift. Tauc's line is fitted where α is 30,000 to 200,000 per cm, and no gap is given where it ends well below the cells' lowest transitions. The index is at 633 nm, from our DFT code's ε∞, with that spectrum's dispersion.", "check_against_measurements": {"summary": "Against measurements on dense films and bulk glasses of oxides and oxynitrides, this method's mean error, and its root-mean-square error in a change, were: density 1% low and 5% (45 cases); Young's modulus 18% low and 21% (29 cases); index 1% high and 3% (34 cases); dielectric constant κ 3% low and 37% (76 cases); Tauc gap 13% low and 23% (31 cases, and 1 with no value). Over amorphous materials of all sorts, they were 1% high and 2% for 50 bond lengths, and 1% high and 13% for 53 coordination numbers. No formation energy or thermal conductivity was compared. Those cases had ε∞ from VASP's finite field at one k-point, so the index and κ with our DFT code's ε∞ haven't been compared with measurements.", "properties": {"density": {"bar": "met", "least_change_taken_as_resolved": "12%"}, "Young's modulus": {"bar": "missed, with an error in a change of 21% (23% among films), against a bar of 11% and 64% for predicting no change", "least_change_taken_as_resolved": "26%"}, "refractive index": {"bar": "missed, with an error in a change of 4.1% among films, against a bar of 3.5% and 19% for predicting no change", "least_change_taken_as_resolved": "7%"}, "dielectric constant κ": {"bar": "missed, with an error in a change of 37% (45% among films), against a bar of 15% and 90% for predicting no change", "least_change_taken_as_resolved": "57%"}, "mean bond length": {"bar": "missed, with an error in a change of 2.7% among films, against a bar of 2% and 22% for predicting no change", "least_change_taken_as_resolved": "4%"}, "mean coordination number": {"bar": "missed, with an error in a change of 13% (15% among films), against a bar of 10% and 69% for predicting no change", "least_change_taken_as_resolved": "17%"}}}, "density_g_per_cm3": {"mean": 5.817, "standard_error": 0.042, "cells": 6}, "youngs_modulus_gpa": {"mean": 124.979, "standard_error": 4.83, "cells": 6}, "refractive_index": {"mean": 2.012, "standard_error": 0.011, "cells": 4}, "static_dielectric_constant": {"mean": 13.271, "standard_error": 0.419, "cells": 4}, "tauc_gap_ev": {"mean": 2.671, "standard_error": 0.072, "cells": 4}, "mean_coordination": {"mean": 5.302, "standard_error": 0.04, "cells": 6}, "mean_bond_length_angstrom": {"mean": 1.984, "standard_error": 0.004, "cells": 6}, "formation_energy_ev_per_atom": {"mean": -1.925, "standard_error": 0.008, "cells": 6}, "reuss_lower_bound_on_youngs_modulus_gpa": 117.543, "neighbours": {"Ga": {"O": {"number": 4.8, "median_distance_angstrom": 1.912}}, "O": {"Ga": {"number": 0.985, "median_distance_angstrom": 1.912}, "Si": {"number": 0.2, "median_distance_angstrom": 1.64}, "Sn": {"number": 1.738, "median_distance_angstrom": 2.064}}, "Si": {"O": {"number": 4.105, "median_distance_angstrom": 1.64}}, "Sn": {"O": {"number": 5.845, "median_distance_angstrom": 2.064}}}, "spectrum": {"note": "Near and below the gap it includes the defect states that so fast a quench leaves.", "photon_energy_ev": [1.7, 2.2, 2.7, 3.2, 3.7, 4.2, 4.7, 5.2, 5.7], "epsilon_2": [0.0, 0.001, 0.017, 0.12, 0.345, 0.684, 0.936, 1.187, 1.394]}, "notes_on_the_results": {"remarks": ["HSE06's highest filled and lowest empty levels at Γ, which may be a defect's, lie 2.26, 2.50, 2.59, 2.46 eV apart in the cells. It puts the six levels on each side of the gap 1.16 eV further apart, on average, than r²SCAN does.", "Tauc's line is fitted to the cells' mean r²SCAN spectrum of independent electrons, raised by that much, where α is 30,000 to 200,000 cm⁻¹. α first reaches 10,000 cm⁻¹ at 3.25 eV and 100,000 cm⁻¹ at 4.70 eV.", "The cells' own indices are 2.041, 1.996, 2.014, 1.996, and those cells' mean density is 5.787 g/cm³."]}, "run_times": ["r²SCAN response to a field in our DFT code, 4 runs (99 to 104 atoms): 28 to 38 s each on one H100."]}